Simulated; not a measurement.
{"material": "amorphous SiO₂/largely crystalline HfO₂ with an oxide layer of 75% B and 25% Hg", "family": "dipole layers between amorphous silica and largely crystalline hafnia", "design": {"dopant": "Hg", "codopant": "B", "share": 75}, "added_cations_1e14_per_cm2": {"B": 5.44, "Hg": 1.81}, "method": "Learned potentials made this structure. NEP89 quenched the two films, and PET-MAD relaxed them, and then, with every mass set to 25 u, melted the middle of the stack at 5000 K, held it at 3200 K for 4.5 ps, cooled it to 1400 K in 9 ps and then to 100 K, and relaxed it. r²SCAN at 500 eV (PAW, Γ point, dipole correction) then relaxed it for up to 12 steps, towards 0.12 eV/Å. Atoms tagged 0 stayed where the potentials put them, and those tagged 2 moved as one body. The undoped stacks' and crystalline oxides' values were calculated beforehand in the DFT code, with the same PAW files. A threshold shift is the vacuum step of a blank, which is the same stack with a layer of HfO₂, less this stack's.", "check_against_measurements": "This method missed its check: for six elements, differences between mean shifts were 0.32 V off, where 0.25 was allowed and predicting no change gives 0.44. That supports a large change's direction, and not its size. The other quantities are unchecked. No measured shift was compared for B. No measured shift was compared for Hg.", "limits": "There is no silicon channel, gate metal or fixed charge, and the layer was put at the interface by hand. The potentials have no explicit long-range electrostatics. PET-MAD's energies favour large dipoles more than r²SCAN's do, so it probably exaggerates differences between layers. The slab's free faces can set its gap. The melt's height is fixed by an assumed volume for each oxide, which the added thickness mostly repeats.", "note": "This is one small glass. Its step scatters from glass to glass by 0.6 to 1.2 V, depending on the layer, so only the mean of many is a prediction. A state's shares are as the DFT code divides it among the atoms, and another division would give other shares.", "zero_of_the_shifts": "The blank only adds HfO₂ to HfO₂, which should shift nothing, yet its vacuum step lies 0.26 ± 0.05 V from that of the stack with no layer, for an unknown cause. So the zero of these shifts is unsure by about that much, and those from the blank were mostly more negative than the measured ones.", "threshold_shift_of_all_cells_V": {"mean": -0.563, "standard_error": 0.1, "cells": 96, "mean_from_the_stack_with_no_layer": -0.303}, "r2SCAN": {"vacuum_step_hafnia_less_silica_eV": -0.499, "slab_gap_eV": 0.374, "highest_filled_state_shares": {"O": 0.93, "Si": 0.0, "Hf": 0.04, "Hg": 0.01, "B": 0.02}, "lowest_empty_state_shares": {"O": 0.41, "Si": 0.01, "Hf": 0.02, "Hg": 0.56, "B": 0.01}, "threshold_shift_V": -0.517, "largest_force_left_eV_per_angstrom": 1.271, "dopants": {"B": {"effective_coordination_number": 3.19, "oxygen_bond_angstrom": 1.407, "share_of_its_oxygens_on_Si": 0.25, "share_of_its_oxygens_on_Hf": 0.56}, "Hg": {"effective_coordination_number": 3.52, "oxygen_bond_angstrom": 2.22, "share_of_its_oxygens_on_Si": 0.12, "share_of_its_oxygens_on_Hf": 0.75}}, "Si_O_Si_bridges": 46, "oxygens_on_one_Si": 4, "O_O_bonds": 0}, "structure_from_the_learned_potentials": {"cell_angstrom": [10.5, 10.5, 29.0], "elements": "O Si O O O Si Si Si Si O O Si O O O O Si O O O O O O Si O Si O O O O O Si O O O O Si O O Si O O Si O Si Si O O O Si Si Si Si O Si Si O Si O O O Si Si O O O O O O O O O O Hf O O O Hf Hf Hf O O O Hf O O O O Hf Hf Hf Hf O Hf Hf O O O O O Hf Hf O O O Hf Hf Hf O O O O O O O Hf O O O O O O O Hf O O Hf Hf Hf O O Hf O O O O Hf O O O O O O Hf Hg O O O O B O O B B O Hg B O B O B O O", "tags": "1001110111111100000110001101011101111010101110000101000111010000011100012222111221212111111121221122212122212222111211122112121221112211221122121111111111111111111", "positions_angstrom": [[4.774, 9.878, 12.114], [4.524, 10.298, 5.966], [1.972, 4.996, 6.512], [3.287, 10.446, 10.018], [2.077, 4.731, 10.971], [4.385, 2.714, 12.335], [3.104, 3.962, 7.083], [9.78, 6.49, 12.217], [5.9, 9.106, 11.257], [0.973, 8.509, 10.337], [8.411, 6.399, 13.07], [0.758, 8.946, 11.893], [3.342, 1.469, 12.266], [7.452, 3.217, 10.634], [4.598, 0.019, 7.604], [3.506, 0.895, 5.303], [0.924, 6.164, 6.978], [7.426, 4.479, 6.36], [9.435, 8.549, 8.676], [10.477, 5.06, 12.342], [7.385, 9.597, 11.578], [1.912, 10.171, 6.908], [0.801, 6.593, 8.547], [9.848, 1.529, 6.311], [0.307, 7.646, 12.758], [7.429, 5.187, 13.537], [3.828, 8.836, 5.742], [8.412, 1.41, 12.251], [4.62, 3.964, 6.416], [1.818, 3.367, 13.415], [4.379, 5.923, 10.556], [10.438, 7.573, 9.512], [3.237, 8.404, 8.261], [5.908, 2.162, 12.471], [6.045, 5.289, 12.67], [2.42, 5.553, 13.615], [3.344, 0.001, 11.66], [7.57, 10.186, 7.56], [8.009, 3.735, 13.174], [2.565, 8.672, 6.787], [10.027, 9.973, 12.011], [9.697, 3.078, 6.717], [7.412, 2.651, 12.155], [5.841, 7.629, 11.836], [5.78, 6.129, 11.324], [2.15, 1.126, 6.186], [9.974, 0.565, 7.624], [9.91, 5.659, 6.594], [6.497, 2.114, 6.947], [3.486, 4.618, 10.178], [7.138, 0.727, 6.376], [8.659, 0.072, 11.436], [8.919, 4.444, 7.065], [8.658, 4.427, 8.684], [4.135, 9.626, 8.889], [7.327, 4.415, 9.588], [5.482, 9.137, 9.678], [1.523, 4.688, 12.527], [6.092, 4.233, 8.562], [2.146, 9.634, 12.338], [2.488, 2.455, 7.082], [8.942, 10.105, 8.442], [6.124, 3.7, 7.018], [1.508, 7.546, 6.304], [8.492, 1.073, 5.531], [7.016, 5.811, 10.323], [8.789, 0.349, 9.852], [9.55, 6.802, 10.627], [3.309, 4.565, 8.548], [6.03, 0.002, 5.43], [0.724, 1.404, 5.454], [4.287, 3.367, 10.826], [3.546, 2.684, 21.879], [5.296, 3.8, 22.16], [0.05, 5.21, 21.678], [5.29, 5.171, 23.629], [1.632, 6.514, 19.786], [6.91, 0.051, 19.622], [7.297, 5.281, 19.582], [7.049, 1.217, 23.27], [7.047, 10.461, 21.688], [10.494, 4.438, 15.2], [1.795, 10.421, 23.642], [5.381, 2.848, 18.281], [7.044, 7.934, 21.871], [5.259, 9.421, 20.099], [1.945, 9.406, 20.111], [0.966, 2.437, 16.132], [2.171, 8.057, 18.443], [3.544, 0.242, 19.486], [0.089, 5.132, 19.429], [1.83, 2.747, 17.854], [3.535, 5.211, 21.678], [8.708, 2.44, 17.909], [8.8, 3.799, 22.163], [8.793, 5.174, 23.63], [1.479, 1.15, 19.085], [5.283, 4.26, 19.949], [8.802, 10.422, 23.64], [5.297, 10.422, 23.643], [5.294, 9.052, 22.17], [3.301, 5.274, 19.529], [3.543, 10.46, 21.686], [3.994, 4.31, 17.776], [0.049, 2.684, 21.881], [3.54, 6.462, 23.264], [1.797, 3.802, 22.167], [10.404, 10.429, 19.448], [0.048, 10.462, 21.682], [0.043, 7.936, 21.874], [5.3, 2.364, 23.689], [1.789, 7.615, 23.693], [8.798, 4.008, 20.111], [5.388, 3.63, 16.043], [5.404, 1.463, 19.781], [3.548, 1.215, 23.27], [10.083, 6.164, 17.549], [9.003, 6.437, 19.809], [6.747, 1.361, 17.519], [1.799, 2.364, 23.697], [5.294, 7.612, 23.692], [1.991, 7.457, 16.534], [7.207, 3.836, 18.132], [7.042, 6.465, 23.259], [8.674, 1.213, 19.6], [7.039, 5.21, 21.674], [8.883, 7.735, 18.192], [8.795, 9.052, 22.166], [0.049, 1.213, 23.27], [0.209, 8.697, 18.515], [9.56, 0.349, 17.427], [1.127, 5.728, 16.21], [7.051, 2.685, 21.876], [8.79, 7.614, 23.69], [9.169, 8.682, 16.397], [1.864, 3.845, 20.066], [1.792, 9.052, 22.167], [3.542, 7.935, 21.88], [3.496, 9.516, 17.975], [3.655, 1.775, 17.991], [1.793, 5.172, 23.64], [8.798, 2.365, 23.696], [8.593, 9.167, 19.919], [0.042, 6.466, 23.263], [4.483, 8.455, 14.771], [4.134, 3.692, 13.579], [10.398, 3.299, 18.399], [2.923, 4.286, 15.601], [3.934, 6.977, 18.827], [2.886, 4.152, 14.11], [4.877, 5.741, 15.97], [7.83, 0.05, 15.822], [10.347, 3.174, 15.71], [4.133, 4.502, 16.347], [9.103, 2.707, 15.997], [5.27, 7.858, 17.307], [7.039, 0.145, 16.915], [1.719, 4.88, 17.875], [5.914, 4.876, 15.679], [6.831, 9.567, 17.759], [8.98, 10.001, 16.483], [7.046, 6.766, 18.23], [7.075, 5.256, 15.105]]}, "structure_after_r2SCAN": {"cell_angstrom": [10.5, 10.5, 29.0], "elements": "O Si O O O Si Si Si Si O O Si O O O O Si O O O O O O Si O Si O O O O O Si O O O O Si O O Si O O Si O Si Si O O O Si Si Si Si O Si Si O Si O O O Si Si O O O O O O O O O O Hf O O O Hf Hf Hf O O O Hf O O O O Hf Hf Hf Hf O Hf Hf O O O O O Hf Hf O O O Hf Hf Hf O O O O O O O Hf O O O O O O O Hf O O Hf Hf Hf O O Hf O O O O Hf O O O O O O Hf Hg O O O O B O O B B O Hg B O B O B O O", "tags": "1001110111111100000110001101011101111010101110000101000111010000011100012222111221212111111121221122212122212222111211122112121221112211221122121111111111111111111", "positions_angstrom": [[4.75, 9.814, 12.135], [4.524, 10.298, 5.966], [1.972, 4.996, 6.512], [3.251, 10.392, 10.031], [2.042, 4.69, 10.865], [4.381, 2.622, 12.232], [3.104, 3.962, 7.083], [9.718, 6.458, 12.186], [5.896, 9.096, 11.262], [0.971, 8.464, 10.357], [8.385, 6.339, 13.095], [0.735, 8.894, 11.906], [3.314, 1.405, 12.215], [7.465, 3.198, 10.633], [4.598, 0.019, 7.604], [3.506, 0.895, 5.303], [0.924, 6.164, 6.978], [7.426, 4.479, 6.36], [9.435, 8.549, 8.676], [10.394, 5.009, 12.226], [7.368, 9.619, 11.587], [1.912, 10.171, 6.908], [0.801, 6.593, 8.547], [9.848, 1.529, 6.311], [0.278, 7.577, 12.762], [7.357, 5.151, 13.532], [3.828, 8.836, 5.742], [8.449, 1.408, 12.255], [4.62, 3.964, 6.416], [1.735, 3.294, 13.24], [4.364, 5.886, 10.586], [10.425, 7.567, 9.504], [3.237, 8.404, 8.261], [5.902, 2.095, 12.404], [5.986, 5.256, 12.656], [2.314, 5.493, 13.475], [3.327, -0.088, 11.668], [7.57, 10.186, 7.56], [7.933, 3.695, 13.211], [2.565, 8.672, 6.787], [10.01, 9.92, 12.031], [9.697, 3.078, 6.717], [7.41, 2.615, 12.142], [5.872, 7.608, 11.816], [5.782, 6.114, 11.307], [2.15, 1.126, 6.186], [9.974, 0.565, 7.624], [9.91, 5.659, 6.594], [6.497, 2.114, 6.947], [3.494, 4.588, 10.151], [7.138, 0.727, 6.376], [8.663, 0.059, 11.442], [8.919, 4.444, 7.065], [8.658, 4.427, 8.684], [4.135, 9.626, 8.889], [7.33, 4.392, 9.583], [5.477, 9.141, 9.684], [1.434, 4.618, 12.372], [6.092, 4.233, 8.562], [2.141, 9.537, 12.38], [2.488, 2.455, 7.082], [8.942, 10.105, 8.442], [6.124, 3.7, 7.018], [1.508, 7.546, 6.304], [8.492, 1.073, 5.531], [7.025, 5.784, 10.329], [8.806, 0.332, 9.862], [9.496, 6.831, 10.617], [3.309, 4.565, 8.548], [6.03, 0.002, 5.43], [0.724, 1.404, 5.454], [4.276, 3.3, 10.746], [3.455, 2.412, 21.647], [5.205, 3.528, 21.929], [-0.042, 4.938, 21.447], [5.198, 4.899, 23.398], [1.507, 6.273, 19.631], [6.859, -0.137, 19.43], [7.176, 5.066, 19.361], [6.958, 0.945, 23.038], [6.956, 10.188, 21.456], [10.37, 4.154, 15.006], [1.704, 10.149, 23.41], [5.275, 2.593, 18.087], [6.952, 7.662, 21.639], [5.21, 9.164, 19.803], [1.901, 9.13, 19.851], [0.903, 2.21, 15.985], [2.003, 7.779, 18.299], [3.483, -0.022, 19.257], [-0.027, 4.936, 19.233], [1.804, 2.53, 17.7], [3.443, 4.939, 21.447], [8.629, 2.302, 17.866], [8.708, 3.527, 21.932], [8.702, 4.902, 23.399], [1.452, 0.916, 18.924], [5.178, 4.043, 19.7], [8.71, 10.149, 23.408], [5.205, 10.15, 23.412], [5.202, 8.78, 21.939], [3.198, 5.014, 19.354], [3.452, 10.188, 21.455], [3.767, 3.956, 17.579], [-0.043, 2.412, 21.649], [3.448, 6.19, 23.032], [1.706, 3.529, 21.935], [10.356, 10.227, 19.245], [-0.043, 10.19, 21.451], [-0.049, 7.664, 21.642], [5.209, 2.092, 23.458], [1.698, 7.342, 23.462], [8.675, 3.745, 19.82], [5.282, 3.544, 15.882], [5.314, 1.236, 19.605], [3.456, 0.943, 23.038], [9.918, 5.994, 17.314], [8.876, 6.224, 19.563], [6.696, 1.095, 17.373], [1.708, 2.092, 23.465], [5.203, 7.34, 23.46], [1.878, 7.261, 16.195], [7.065, 3.632, 17.909], [6.95, 6.192, 23.028], [8.622, 0.993, 19.451], [6.948, 4.938, 21.443], [8.723, 7.596, 17.998], [8.703, 8.78, 21.935], [-0.043, 0.941, 23.039], [0.1, 8.451, 18.333], [9.604, 0.161, 17.287], [0.86, 5.489, 16.032], [6.959, 2.413, 21.644], [8.698, 7.342, 23.459], [9.238, 8.513, 16.177], [1.788, 3.592, 19.816], [1.701, 8.78, 21.935], [3.451, 7.663, 21.648], [3.406, 9.201, 17.714], [3.604, 1.455, 17.756], [1.702, 4.9, 23.409], [8.706, 2.093, 23.465], [8.509, 8.949, 19.711], [-0.049, 6.194, 23.032], [3.491, 7.172, 14.847], [4.068, 3.624, 13.444], [10.361, 3.105, 18.21], [2.792, 4.102, 15.409], [3.743, 6.675, 18.563], [2.808, 3.957, 13.965], [4.649, 5.633, 15.875], [7.917, -0.094, 15.643], [10.266, 2.892, 15.569], [3.968, 4.302, 16.183], [9.013, 2.495, 15.911], [5.21, 7.872, 17.498], [7.131, -0.054, 16.736], [1.573, 4.736, 17.656], [5.745, 4.825, 15.579], [7.012, 9.315, 17.558], [9.065, 9.839, 16.3], [6.915, 6.559, 18.002], [6.923, 5.264, 15.086]]}, "run_times": ["melt and quench of 2 cells with the learned potential PET-MAD, 64 runs (163 atoms): 2,008 to 6,392 s each on 4 vCPUs (AMD EPYC, Intel Xeon).", "r²SCAN relaxation, 120 runs (163 atoms): 135 to 1,587 s each on 16 vCPUs (AMD EPYC, Intel Xeon).", "HSE06 single point, 3 runs (163 atoms): 745 to 1,022 s each on 16 vCPUs (Intel Xeon)."]}